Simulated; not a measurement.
{"formula": "YAlCO", "space_group": "P6_3mc", "property": "piezoelectric response", "method": {"name": "r²SCAN, from the Berry phases and stresses of strained cells, the Born charges and the vibrations at Γ, at 0 K", "program": "dft", "known_error": "In our tests of r²SCAN on three crystals like wurtzite, d₃₃ was 2 to 20% from the measured one, and a soft crystal's coefficients, or those whose electrons' and atoms' parts largely cancel, can be much further off."}, "notes": ["The coefficients are the independent ones of one domain, in Voigt's notation, with x along a and y in the plane of a and b. e is for a held strain, and d for a free crystal. Both change sign in the inverted crystal.", "The remaining notes are on the crystal's structure and ground state.", "The gap in r²SCAN is typically 20 to 30% too narrow, by our tests."], "structure": {"cell": {"a": 3.44, "c": 10.445}, "sites": [["Y", "2b", "1/3", "2/3", 0], ["Al", "2a", 0, 0, 0.2208], ["C", "2b", "1/3", "2/3", 0.65], ["O", "2a", 0, 0, 0.3929]], "relaxed_in": "r²SCAN", "starting_structure": "a calculated one, made by putting other elements into a structure from the Materials Project or the Crystallography Open Database and relaxing it with the learned potential PET-OMat"}, "values": {"largest_longitudinal_e_C_per_m2": 1.98, "largest_longitudinal_d_pC_per_N": 9.8, "largest_shear_d_pC_per_N": 10.9, "size_of_hydrostatic_d_pC_per_N": 1.9, "largest_longitudinal_g_mV_m_per_N": 64.2, "largest_thickness_coupling_k2_percent": 9.6, "largest_shear_thickness_coupling_k2_percent": 6.9, "largest_clamped_film_e31f_C_per_m2": 1.21, "largest_harvesting_figure_GPa": 10.3, "e_C_per_m2": {"e15": -0.19, "e31": -0.49, "e33": 1.98}, "d_pC_per_N": {"d15": -1.6, "d31": -3.9, "d33": 9.8}, "elastic_constants_GPa": {"C11": 304, "C12": 80.1, "C13": 104, "C33": 285, "C44": 114}}, "ground_state": {"method": "r²SCAN", "program": "dft", "energy_above_hull_meV_per_atom": 23, "magnetic_order": "none"}, "notes_on_the_results": {"notes": ["The longitudinal e is largest in size along c, at +1.98 C/m². Of that, −0.18 comes from the electrons with the atoms held, and +2.16 from the atoms' shifts, to which the vibration at 312 cm⁻¹ (36% Y, 28% C, 21% O and 15% Al, by kinetic energy) gives +1.48.", "A plate's most nearly longitudinal thickness vibration has a coupling k² of up to 9.6%, with the plate's normal along c. Along it, the static permittivity with the cell held is 14.6, and the stiffness against stretching is 285 GPa. A shear thickness vibration's k² is up to 6.9%, with the normal along any direction 33° from c. Its motion is along (x, y, z) = (0.82, 0.00, −0.57) if the normal lies between x and z, with an e of 1.01 C/m² in size and a stiffness at zero field of 97.8 GPa. The static permittivity along that normal is 15.9.", "In a film that its substrate holds in the plane, the transverse coefficient e₃₁,f, which is the charge on its faces for a stretch in the plane, is up to 1.21 C/m² in size, with the film's normal along c. With that normal, e₃₁,f is −1.21 C/m² for any stretch in the plane. Of the −1.21, +0.20 comes from the electrons with the atoms held, and −1.41 from the atoms' shifts, to which the vibration at 312 cm⁻¹ (36% Y, 28% C, 21% O and 15% Al, by kinetic energy) gives −1.06. The harvesting figure e₃₁,f²/ε is up to 10.3 GPa, with the normal along c, where the film's relative permittivity is 16.2.", "In size, the largest longitudinal d is 9.8 pC/N, along c. The largest voltage coefficient g of a plate with electrodes on its faces, which is d over the free crystal's permittivity, both along its normal, is 64.2 mV m/N, along c. The largest shear coefficient of any cut is 10.9 pC/N in size, with the field along any direction 34° from c, and the shear in a plane that contains the field. The hydrostatic coefficient, which is the polarisation that an equal pressure on all sides gives, is 1.9 pC/N in size. For a field along the polar axis, in whichever sense gives the larger result, the least of the three principal strain coefficients is −3.9 pC/N."]}, "run_times": {"this_property": ["r²SCAN DFPT Γ-point phonons, permittivity and Born charges with their ground state (8 atoms, 192 k-points, further k-points of its own for the field's response): 21 s on 16 vCPUs (Intel Xeon).", "r²SCAN single point with Berry-phase polarisation, 5 runs (8 atoms, 147 k-points): 4 to 15 s each on 4 vCPUs, summing to 45 s.", "Together these used 8.6 vCPU-minutes."]}}